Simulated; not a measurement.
{"formula": "Sc5MgPt4", "space_group": "P4/mmm", "property": "orbital make-up of the electronic states", "method": {"name": "r²SCAN, with Löwdin's projections of the states", "program": "our DFT code", "known_error": "In our tests on 61 crystals, our DFT code and VASP agreed within 0.05 eV on a centre and 1 point on a share nine times in ten, but another choice of orbitals often changes a share by 10 to 60% of itself, and typically moves a centre by 0.1 eV, or by 0.3 for an early metal's d and 0.7 for a metal's p."}, "notes": ["Our DFT code projects the states on free atoms' orbitals, made orthogonal by Löwdin's method, and our own script averages over energy, so counts and shares are approximate.", "A shell's centre is the mean energy of the middle 80% of its filled states, over all its element's atoms, and its marks are the means around their 10% and 90% points. Its count includes its share of the bonds, so a formally empty shell has one too.", "Energies are from the Fermi level, and states are counted down to −12 eV, or −17 for Sc 3d. A shell may have gaps between its marks, so its centre is a mean and needn't be a level. Weight in a distant band can pull a mark far out, and the centre too.", "Densities of states are of both spins, and are converged to about 5%, except beside narrow peaks and in dips. Those at the Fermi level are averaged over about 0.1 eV, so beside a steep edge they take in its tail.", "The rest of the states lies in shells that aren't named, such as most elements' outer s, or in no orbital, as between the atoms. Most metals' empty p shells aren't projected on, so their neighbours' counts and shares take in part of that weight.", "The d shell of Sc is wide enough to take in part of the neighbours' states, so its weight in the filled states and at the Fermi level can be too high.", "These states are calculated without spin–orbit coupling, which would split Pt 5d."], "structure": {"cell": {"a": 3.386, "c": 16.197}, "sites": [["Sc", "1a", 0, 0, 0], ["Sc", "2g", 0, 0, 0.1913], ["Sc", "2g", 0, 0, 0.3813], ["Mg", "1d", 0.5, 0.5, 0.5], ["Pt", "2h", 0.5, 0.5, 0.0958], ["Pt", "2h", 0.5, 0.5, 0.2899]], "relaxed_in": "r²SCAN", "starting_structure": "a calculated one from the Alexandria database"}, "values": {"filled_shells": {"Sc 3d": {"electrons_per_atom": 1.9, "centre_eV": -2.64, "lower_mark_eV": -5.1, "upper_mark_eV": -0.4}, "Pt 5d": {"electrons_per_atom": 9.0, "centre_eV": -3.9, "lower_mark_eV": -5.0, "upper_mark_eV": -2.5}}, "states_at_the_fermi_level_per_eV_per_atom": 0.56, "mean_states_per_eV_per_atom_in_ranges_from_the_fermi_level": {"−1.5 to 0 eV": 0.46, "−0.3 to 0 eV": 0.52, "0 to 0.3 eV": 0.7, "0 to 1.5 eV": 1.12}, "shares_at_the_fermi_level_percent": {"Sc 3d": 56, "Pt 5d": 15, "the rest": 29}, "states_at_the_fermi_level_per_eV_per_atom_of_its_element": {"Sc 3d": 0.63, "Pt 5d": 0.2}}, "ground_state": {"method": "r²SCAN", "program": "our DFT code", "energy_above_hull_meV_per_atom": 66, "magnetic_order": "none"}, "notes_on_the_results": {"notes": ["Within 1.5 eV of the Fermi level the density of states, per eV and atom and averaged over about 0.1 eV, is highest (1.67) at +1.30 eV. Within 1.5 eV of the Fermi level it is lowest (0.32) at −1.40 eV."]}, "run_times": {"this_property": ["Our DFT code, r²SCAN single point with density of states (10 atoms, 363 k-points, 1,444-point k-mesh for the density of states): 15 s on 16 vCPUs (AMD EPYC)."]}}